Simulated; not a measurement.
{"formula": "KGe3AsP2", "space_group": "Pmc2_1", "property": "orbital make-up of the electronic states", "method": {"name": "r²SCAN+rVV10, with Löwdin's projections of the states", "program": "our DFT code", "known_error": "In our tests on 61 crystals, our DFT code and VASP agreed within 0.05 eV on a centre and 1 point on a share nine times in ten, but another choice of orbitals often changes a share by 10 to 60% of itself, and typically moves a centre by 0.1 eV, or by 0.3 for an early metal's d and 0.7 for a metal's p."}, "notes": ["Our DFT code projects the states on free atoms' orbitals, made orthogonal by Löwdin's method, and our own script averages over energy, so counts and shares are approximate.", "A shell's centre is the mean energy of the middle 80% of its filled states, over all its element's atoms, and its marks are the means around their 10% and 90% points. Its count includes its share of the bonds, so a formally empty shell has one too.", "Energies are from the valence-band top, and states are counted down to −17 eV. A shell may have gaps between its marks, so its centre is a mean and needn't be a level. Weight in a distant band can pull a mark far out, and the centre too.", "The shares of the highest filled and the lowest empty state are means over any states that are degenerate with them. Those within 0.3 eV can differ, since a flatter band nearby can outweigh that state.", "The rest of the states lies in shells that aren't named, such as most elements' outer s, or in no orbital, as between the atoms. Most metals' empty p shells aren't projected on, so their neighbours' counts and shares take in part of that weight.", "The remaining notes are on the crystal's structure and ground state.", "The gap in r²SCAN+rVV10 is typically 20 to 30% too narrow, by our tests."], "values": {"filled_shells": {"K 3p": {"electrons_per_atom": 6.0, "centre_eV": -14.32, "lower_mark_eV": -14.5, "upper_mark_eV": -14.2}, "Ge 4s": {"electrons_per_atom": 1.4, "centre_eV": -8.34, "lower_mark_eV": -12.7, "upper_mark_eV": -2.9}, "Ge 4p": {"electrons_per_atom": 2.5, "centre_eV": null, "lower_mark_eV": null, "upper_mark_eV": -0.8}, "As 4s": {"electrons_per_atom": 1.7, "centre_eV": -10.36, "lower_mark_eV": -13.0, "upper_mark_eV": -4.5}, "As 4p": {"electrons_per_atom": 3.5, "centre_eV": -2.82, "lower_mark_eV": -7.2, "upper_mark_eV": -1.0}, "P 3p": {"electrons_per_atom": 3.7, "centre_eV": -2.93, "lower_mark_eV": -7.5, "upper_mark_eV": -1.0}}, "shares_within_0.3_eV_of_the_valence_band_top_percent": {"Ge 4p": 50, "P 3p": 22, "As 4p": 12, "Ge 4s": 9, "As 4s": 1, "the rest": 5}, "shares_within_0.3_eV_of_the_conduction_band_bottom_percent": {"P 3p": 30, "Ge 4s": 26, "As 4p": 17, "Ge 4p": 7, "As 4s": 2, "the rest": 17}, "shares_of_the_highest_filled_state_percent": {"Ge 4p": 50, "P 3p": 24, "As 4p": 14, "Ge 4s": 8, "As 4s": 1, "the rest": 4}, "shares_of_the_lowest_empty_state_percent": {"P 3p": 32, "Ge 4s": 27, "As 4p": 18, "Ge 4p": 3, "As 4s": 1, "the rest": 18}}, "structure": {"cell": {"a": 3.693, "b": 9.138, "c": 10.583}, "sites": [["K", "2a", 0, 0.1024, 0], ["Ge", "2a", 0, 0.2479, 0.291], ["Ge", "2a", 0, 0.486, 0.8596], ["Ge", "2b", 0.5, 0.3348, 0.5909], ["As", "2b", 0.5, 0.4192, 1.0024], ["P", "2a", 0, 0.2838, 0.721], ["P", "2b", 0.5, 0.1738, 0.4223]], "relaxed_in": "r²SCAN+rVV10", "starting_structure": "a calculated one, made by putting other elements into a structure from the Materials Project or the Crystallography Open Database and relaxing it with the learned potential PET-OMat"}, "ground_state": {"method": "r²SCAN+rVV10", "program": "our DFT code", "energy_above_hull_meV_per_atom": 14, "magnetic_order": "none"}, "notes_on_the_results": {"notes": ["Part of Ge 4p lies far down, among the s bands, which pull its lower mark down to −10.8 eV, and can pull its centre too, which comes out at −3.84 eV, so neither is given as a value.", "The highest energy at which K 3p holds most of the states is −14.17 eV, and the next band begins 0.35 eV above that."]}, "run_times": {"this_property": ["Our DFT code, r²SCAN+rVV10 single point with density of states (14 atoms, 63 k-points, 540-point k-mesh for the density of states): 57 s on 16 vCPUs (Intel Xeon)."]}}